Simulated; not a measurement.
{"formula": "Ti3Ir4In", "space_group": "P4/mmm", "property": "orbital make-up of the electronic states", "method": {"name": "r²SCAN, with Löwdin's projections of the states", "program": "our DFT code", "known_error": "In our tests on 61 crystals, our DFT code and VASP agreed within 0.05 eV on a centre and 1 point on a share nine times in ten, but another choice of orbitals often changes a share by 10 to 60% of itself, and typically moves a centre by 0.1 eV, or by 0.3 for an early metal's d and 0.7 for a metal's p."}, "notes": ["Our DFT code projects the states on free atoms' orbitals, made orthogonal by Löwdin's method, and our own script averages over energy, so counts and shares are approximate.", "A shell's centre is the mean energy of the middle 80% of its filled states, over all its element's atoms, and its marks are the means around their 10% and 90% points. Its count includes its share of the bonds, so a formally empty shell has one too.", "Energies are from the Fermi level, and states are counted down to −12 eV, or −17 for Ti 3d, In 5s and In 5p. A shell may have gaps between its marks, so its centre is a mean and needn't be a level. Weight in a distant band can pull a mark far out, and the centre too.", "Densities of states are of both spins, and are converged to about 5%, except beside narrow peaks and in dips. Those at the Fermi level are averaged over about 0.1 eV, so beside a steep edge they take in its tail.", "The rest of the states lies in shells that aren't named, such as most elements' outer s, or in no orbital, as between the atoms. Most metals' empty p shells aren't projected on, so their neighbours' counts and shares take in part of that weight.", "These states are calculated without spin–orbit coupling, which would split In 5p and Ir 5d."], "structure": {"cell": {"a": 4.147, "c": 7.123}, "sites": [["Ti", "1a", 0, 0, 0], ["Ti", "1b", 0, 0, 0.5], ["Ti", "1c", 0.5, 0.5, 0], ["Ir", "4i", 0, 0.5, 0.2402], ["In", "1d", 0.5, 0.5, 0.5]], "relaxed_in": "r²SCAN", "starting_structure": "a calculated one from the Alexandria database"}, "values": {"filled_shells": {"Ti 3d": {"electrons_per_atom": 2.8, "centre_eV": -2.95, "lower_mark_eV": -5.4, "upper_mark_eV": -0.6}, "Ir 5d": {"electrons_per_atom": 8.0, "centre_eV": -3.41, "lower_mark_eV": -5.3, "upper_mark_eV": -1.6}, "In 5s": {"electrons_per_atom": 1.2, "centre_eV": -7.25, "lower_mark_eV": -9.4, "upper_mark_eV": -1.8}, "In 5p": {"electrons_per_atom": 2.5, "centre_eV": -4.27, "lower_mark_eV": -7.1, "upper_mark_eV": -1.1}}, "states_at_the_fermi_level_per_eV_per_atom": 0.47, "mean_states_per_eV_per_atom_in_ranges_from_the_fermi_level": {"−1.5 to 0 eV": 0.48, "−0.3 to 0 eV": 0.41, "0 to 0.3 eV": 0.65, "0 to 1.5 eV": 1.14}, "shares_at_the_fermi_level_percent": {"Ti 3d": 57, "Ir 5d": 27, "In 5p": 4, "In 5s": 1, "the rest": 10}, "states_at_the_fermi_level_per_eV_per_atom_of_its_element": {"Ti 3d": 0.72, "Ir 5d": 0.26, "In 5s": 0.049, "In 5p": 0.17}}, "ground_state": {"method": "r²SCAN", "program": "our DFT code", "energy_above_hull_meV_per_atom": 38, "magnetic_order": "none"}, "notes_on_the_results": {"notes": ["Within 1.5 eV of the Fermi level the density of states, per eV and atom and averaged over about 0.1 eV, is highest (1.66) at +1.10 eV. Within 1.5 eV of the Fermi level it is lowest (0.37) at −0.55 eV."]}, "run_times": {"this_property": ["Our DFT code, r²SCAN single point with density of states (8 atoms, 405 k-points, 2,304-point k-mesh for the density of states): 48 s on 4 vCPUs (AMD EPYC)."]}}